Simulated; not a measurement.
{"formula": "Lu(SeO3)F", "space_group": "P2_1/m", "property": "band gap", "method": {"name": "HSE06, without phonons or spin–orbit coupling, but for the values that name the coupling", "program": "dft"}, "notes": ["Coordinates of k are in the reciprocal axes of the conventional cell."], "structure": {"cell": {"a": 4.304, "b": 6.89, "c": 6.485, "beta": 95.08}, "sites": [["Lu", "2e", 0.0382, 0.25, 0.129], ["Se", "2e", 0.8181, 0.25, 0.6472], ["O", "2e", 0.0809, 0.25, 0.4732], ["O", "4f", 0.0499, 0.5725, 0.1796], ["F", "2e", 0.5372, 0.25, 0.1368]], "relaxed_in": "r²SCAN", "starting_structure": "a calculated one from the Materials Project"}, "values": {"band_gap_eV": 5.41, "gap_type": "indirect", "valence_top_at": "zone-boundary point k = (0.5, 0, 0)", "conduction_bottom_at": "zone-boundary point k = (0.5, 0, −0.5)", "least_direct_gap_eV": 5.53, "least_direct_gap_at": "zone-boundary point k = (0.5, 0, −0.5)", "band_gap_with_spin_orbit_eV": 5.4}, "ground_state": {"method": "r²SCAN", "program": "dft", "energy_above_hull_meV_per_atom": 2, "band_gap_eV": 4.34, "magnetic_order": "none"}, "notes_on_the_results": {"notes": ["The gap with spin–orbit coupling is HSE06's, less the 0.01 eV that the coupling takes from the gap in r²SCAN on this structure."], "on_the_method": {"known_error": "In our tests on crystals other than halides to which it gave 4 to 6 eV, HSE06 missed 14 measured band gaps by 0.4 eV on average, nearly always too narrow, and 28 edges of absorption by as much, either way."}}, "run_times": {"this_property": ["HSE06 single point with band energies (12 atoms, 36 k-points, bands at 4 k-points): 19 s on 16 vCPUs (AMD EPYC).", "r²SCAN+SOC single point with band energies (12 atoms, 48 k-points, with a search for the band edges over many further k-points): 16 s on 16 vCPUs (AMD EPYC).", "Together these used 9.3 vCPU-minutes.", "Of these, the runs added for a study of the band edges with spin–orbit coupling (methods run: r²SCAN+SOC) used 4.3 vCPU-minutes.", "A calculation may also rest on runs that weren't added for it."]}}